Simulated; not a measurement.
{"layers_of": "Co", "formula": "Co", "series": "Only the coverage changes.", "face": "Co(0001)", "about": "Part of a network of reactions for the thermal atomic layer deposition of Co on itself. The slab was cut from the crystal at rev-vdW-DF2's lattice (a = 2.478, c = 4.003 Å), and is 6.0 Å thick, with its lowest 50% of atoms held. It's a magnet in rev-vdW-DF2, with up to 1.7 μB on an atom, and the learned potentials that proposed its structures take no spin. In rev-vdW-DF2's tests of this slab with Cl, CO and an adatom, a finer k-mesh than the energies' moved an energy of adsorption by up to 0.02 eV (1.2%), a wider cell (where the site was the same) by 0.01 eV (0.7%), and more held layers by 0.02 eV (0.9%), where the percentages are of those energies' mean size. r²SCAN+rVV10 makes the clean slab a stronger magnet than rev-vdW-DF2 does (1.80 μB an atom against 1.67), and can stand apart on it: counted from CH₄ and H₂, it puts a C atom 0.67 eV higher, against at most 0.13 on the pure metals without spin.", "method": "Plane-wave PAW DFT in our DFT code. rev-vdW-DF2 made the structures and vibrations, from starts that learned potentials proposed, and r²SCAN+rVV10, optB88-vdW and RPBE are single points on those structures. optB88-vdW is close kin to rev-vdW-DF2, so their agreement shows little. RPBE has no dispersion, so it binds large fragments too weakly, to the slab and to each other. A star marks what is adsorbed. Energies are electronic, with no zero-point energy unless they say so. PET-MAD ran with D3 dispersion. The slab is Co64, with its lowest 32 atoms held, in a cell of 0.85 nm² by 22.5 Å, with a dipole correction. Its k-mesh is 2×2 shifted for structures and 3×3 shifted for energies, which are extrapolated from a Gaussian smearing of 0.2 eV. Each energy had a search for lower electronic states. rev-vdW-DF2's also tested for a magnet, and the other methods have spin only where it found one. Each layer is the lowest that was found with every copy whole and touching the slab, and with no atom of the slab over about 1.8 Å from its site. It has to repeat with the cell, so an order that doesn't fit is missed. Copies may not come within bonding distance, of about 1.25 single bonds, except by metal, Si or B atoms, or as bare P. Nothing here tests a layer against breaking up, or against a compound of the film.", "known_errors": ["Against 9 binding energies of H, O and small molecules on Ru, Rh and Ir, derived from measurements, the mean absolute error was 0.33 eV (29% of the mean size) in rev-vdW-DF2, 0.49 (43%) in r²SCAN+rVV10, 0.33 (29%) in optB88-vdW and 0.29 (25%) in RPBE. In rev-vdW-DF2, all of them were too strong. RPBE's error is mostly that of NH₃ and two alkanes, which it binds too weakly or not at all. In rev-vdW-DF2, 7 differences between them of over 0.2 eV (0.61 on average) were 25% off, and 100% had the right sign. So rev-vdW-DF2 missed our pass mark (0.2 eV and 25%, with differences under 50% off and 85% right in sign). Trends between faces are barely tested. No measured case had a halogen, a precursor or a large ligand, or was on Mo or a compound.", "Against the 7 densest layers seen in vacuum on Ru and Rh, the mean absolute error was 0.10 of a layer (17% of the mean size) in rev-vdW-DF2, 0.14 (23%) in r²SCAN+rVV10, 0.10 (17%) in optB88-vdW and 0.08 (14%) in RPBE. Ours end where one more molecule binds by under 30 kT, partly at assumed temperatures, and Cl's and Br's were 56% and 31% too dense in rev-vdW-DF2, though slow sticking may limit the measured ones. Against 2 measured falls of binding with coverage on Ru, the mean absolute error was 0.18 eV (41% of the mean size) in rev-vdW-DF2, 0.15 (34%) in r²SCAN+rVV10, 0.18 (40%) in optB88-vdW and 0.07 (16%) in RPBE. So rev-vdW-DF2 met our pass mark (20% in the layers, and 0.2 eV and 50% in the falls). No measured case was of a large ligand, or on Mo or a compound.", "For 42 random fragments and faces, a search twice as long from another seed differed by 0.010 eV a copy on average over 216 counts (4% of their mean change with coverage), and 0.24 at worst, where no atom of the slab had moved by over 0.8 Å. Where one had, it was 0.037 eV a copy on average over 69 counts (11% of their mean change with coverage), and 0.23 at worst.", "In 54 random cases with no spin in the narrower cells, VASP's r²SCAN+rVV10 gave the changes in a copy's mean energy with coverage within 0.011 eV of this program's on average (2.4% of their mean size), and 0.05 eV at worst."], "search": "At each count the learned potential PET-MAD began 64 to 80 relaxations, of ordered and random arrangements and of changes to the lowest. Another learned potential also ranked the lowest, with short anneals. DFT relaxed up to 4 of each count, and a lower one may exist.", "reaction": "Co(solid) → Co*", "how_to_read": "A further copy's energy is the mean for those added since the row before. Structures have z from the clean slab's highest atom. Only the last listed copy vibrates, with everything else still, and it needn't be a typical one.", "clean_face_in_rev-vdW-DF2": {"sides_Å": [[9.91, 0.0], [-4.96, 8.58]], "repeats_of_its_smallest_cell": 16, "work_function_eV": 5.21, "highest_atoms_Å": "Co 0.00 1.43 -1.94; Co -1.24 3.57 -1.94; Co -2.48 5.72 -1.94; Co -3.72 7.87 -1.94; Co 2.48 1.43 -1.94; Co 1.24 3.57 -1.94; Co 0.00 5.72 -1.94; Co -1.24 7.87 -1.94; Co 4.96 1.43 -1.94; Co 3.72 3.57 -1.94; Co 2.48 5.72 -1.94; Co 1.24 7.87 -1.94; Co 7.44 1.43 -1.94; Co 6.20 3.58 -1.94; Co 4.96 5.72 -1.94; Co 3.72 7.87 -1.94; Co 1.24 0.71 0.00; Co 0.00 2.86 0.00; Co -1.24 5.01 0.00; Co -2.48 7.15 0.00; Co 3.72 0.72 0.00; Co 2.47 2.86 0.00; Co 1.24 5.01 0.00; Co 0.00 7.15 0.00; Co 6.19 0.71 0.00; Co 4.95 2.86 0.00; Co 3.72 5.01 0.00; Co 2.48 7.15 0.00; Co 8.67 0.71 0.00; Co 7.43 2.86 0.00; Co 6.19 5.01 0.00; Co 4.95 7.15 0.00"}, "layers": [{"copies": 1, "per_nm²": 1.2, "each_further_copy_eV": {"rev-vdW-DF2": 1.03, "r²SCAN+rVV10": 0.95, "optB88-vdW": 0.98, "RPBE": 0.94, "range": "0.09 eV, 9% of their mean size (0.08 eV without RPBE)", "signs": "agree"}, "in_rev-vdW-DF2": {"copies_by_their_bonds": {"Co to 3 Co": 1}, "bonds_to_the_slab_Å": {"Co–Co": "2.24"}, "mean_bader_charge_e": 0.07, "work_function_eV": 4.76, "moment_of_the_cell_μB": {"clean": 106.89, "with_it": 108.86}, "largest_move_of_a_slab_atom_Å": 0.07, "the_last_copy's_wavenumbers_cm-1": "115 115 237", "structure_Å": "Co 4.96 5.72 1.70"}}, {"copies": 4, "per_nm²": 4.7, "each_further_copy_eV": {"rev-vdW-DF2": 0.64, "r²SCAN+rVV10": 0.65, "optB88-vdW": 0.61, "RPBE": 0.58, "range": "0.07 eV, 11% of their mean size (0.04 eV without RPBE)", "signs": "agree"}, "mean_of_all_copies_eV": {"rev-vdW-DF2": 0.74, "r²SCAN+rVV10": 0.72, "optB88-vdW": 0.7, "RPBE": 0.67}, "in_rev-vdW-DF2": {"copies_by_their_bonds": {"Co to 3 Co": 4}, "bonds_to_the_slab_Å": {"Co–Co": "2.30 to 2.40"}, "to_the_nearest_other_copy_Å": "2.38 to 2.41", "contacts_of_bonding_length_between_copies": {"Co–Co": 5}, "mean_bader_charge_e": 0.03, "work_function_eV": 4.49, "moment_of_the_cell_μB": {"clean": 106.89, "with_it": 114.02}, "largest_move_of_a_slab_atom_Å": 0.07, "the_last_copy's_wavenumbers_cm-1": "109 156 203", "structure_Å": "Co 4.95 5.77 1.85; Co 2.56 5.77 1.85; Co 3.76 7.84 1.86; Co -3.74 7.86 1.83"}}, {"copies": 6, "per_nm²": 7.1, "each_further_copy_eV": {"rev-vdW-DF2": 0.34, "r²SCAN+rVV10": 0.38, "optB88-vdW": 0.32, "RPBE": 0.32, "range": "0.06 eV, 18% of their mean size (0.06 eV without RPBE)", "signs": "agree"}, "mean_of_all_copies_eV": {"rev-vdW-DF2": 0.6, "r²SCAN+rVV10": 0.61, "optB88-vdW": 0.57, "RPBE": 0.55}, "in_rev-vdW-DF2": {"copies_by_their_bonds": {"Co to 3 Co": 6}, "bonds_to_the_slab_Å": {"Co–Co": "2.30 to 2.39"}, "to_the_nearest_other_copy_Å": "2.39 to 2.41", "contacts_of_bonding_length_between_copies": {"Co–Co": 9}, "mean_bader_charge_e": 0.02, "work_function_eV": 4.45, "moment_of_the_cell_μB": {"clean": 106.89, "with_it": 117.18}, "largest_move_of_a_slab_atom_Å": 0.06, "the_last_copy's_wavenumbers_cm-1": "174 187 197", "structure_Å": "Co -4.96 5.65 1.86; Co 4.95 1.48 1.90; Co 2.54 1.47 1.86; Co 3.76 3.55 1.90; Co 7.37 1.47 1.85; Co 6.15 3.55 1.90"}}, {"copies": 8, "per_nm²": 9.4, "each_further_copy_eV": {"rev-vdW-DF2": 0.06, "r²SCAN+rVV10": 0.17, "optB88-vdW": 0.05, "RPBE": 0.07, "range": "0.12 eV, of values near zero (0.12 eV without RPBE)", "signs": "agree"}, "mean_of_all_copies_eV": {"rev-vdW-DF2": 0.47, "r²SCAN+rVV10": 0.5, "optB88-vdW": 0.44, "RPBE": 0.43}, "in_rev-vdW-DF2": {"copies_by_their_bonds": {"Co to 3 Co": 8}, "bonds_to_the_slab_Å": {"Co–Co": "2.35 to 2.39"}, "to_the_nearest_other_copy_Å": "2.41", "contacts_of_bonding_length_between_copies": {"Co–Co": 16}, "mean_bader_charge_e": 0.0, "work_function_eV": 4.64, "moment_of_the_cell_μB": {"clean": 106.89, "with_it": 119.76}, "largest_move_of_a_slab_atom_Å": 0.07, "the_last_copy's_wavenumbers_cm-1": "165 172 197", "structure_Å": "Co 1.24 3.56 1.92; Co -1.24 3.56 1.92; Co 6.19 3.55 1.92; Co 3.71 3.55 1.92; Co 2.47 1.48 1.90; Co 0.00 1.48 1.90; Co 7.43 1.48 1.90; Co 4.95 1.48 1.90"}}, {"copies": 10, "per_nm²": 11.8, "each_further_copy_eV": {"rev-vdW-DF2": 0.13, "r²SCAN+rVV10": 0.18, "optB88-vdW": 0.12, "RPBE": 0.14, "range": "0.06 eV, 42% of their mean size (0.06 eV without RPBE)", "signs": "agree"}, "mean_of_all_copies_eV": {"rev-vdW-DF2": 0.4, "r²SCAN+rVV10": 0.43, "optB88-vdW": 0.38, "RPBE": 0.37}, "in_rev-vdW-DF2": {"copies_by_their_bonds": {"Co to 3 Co": 10}, "bonds_to_the_slab_Å": {"Co–Co": "2.36 to 2.42"}, "to_the_nearest_other_copy_Å": "2.40 to 2.42", "contacts_of_bonding_length_between_copies": {"Co–Co": 21}, "mean_bader_charge_e": 0.0, "work_function_eV": 4.65, "moment_of_the_cell_μB": {"clean": 106.89, "with_it": 123.08}, "largest_move_of_a_slab_atom_Å": 0.08, "the_last_copy's_wavenumbers_cm-1": "147 160 194", "structure_Å": "Co 1.24 3.58 1.95; Co -1.23 3.59 1.94; Co 6.19 3.53 1.93; Co 3.70 3.59 1.94; Co 2.48 1.50 1.93; Co -0.01 1.50 1.93; Co 7.43 1.47 1.90; Co 4.95 1.46 1.90; Co 2.45 5.67 1.92; Co 0.03 5.67 1.92"}}, {"copies": 12, "per_nm²": 14.1, "each_further_copy_eV": {"rev-vdW-DF2": -0.35, "r²SCAN+rVV10": -0.37, "optB88-vdW": -0.34, "RPBE": -0.3, "range": "0.07 eV, 21% of their mean size (0.03 eV without RPBE)", "signs": "agree"}, "mean_of_all_copies_eV": {"rev-vdW-DF2": 0.27, "r²SCAN+rVV10": 0.3, "optB88-vdW": 0.26, "RPBE": 0.26}, "in_rev-vdW-DF2": {"copies_by_their_bonds": {"Co to 3 Co": 12}, "bonds_to_the_slab_Å": {"Co–Co": "2.36 to 2.42"}, "to_the_nearest_other_copy_Å": "2.41 to 2.46", "contacts_of_bonding_length_between_copies": {"Co–Co": 29}, "mean_bader_charge_e": -0.01, "work_function_eV": 4.87, "moment_of_the_cell_μB": {"clean": 106.89, "with_it": 125.9}, "largest_move_of_a_slab_atom_Å": 0.09, "the_last_copy's_wavenumbers_cm-1": "160 168 189", "structure_Å": "Co 2.49 1.45 1.94; Co -3.74 7.85 1.96; Co -0.02 5.72 1.96; Co -2.48 5.72 1.98; Co 3.71 3.56 1.94; Co 6.17 3.66 1.95; Co 0.06 1.46 1.94; Co 1.23 3.58 1.94; Co -1.25 3.59 1.96; Co 4.96 5.75 1.96; Co 2.48 5.66 1.94; Co -1.32 7.85 1.95"}}, {"copies": 14, "per_nm²": 16.5, "each_further_copy_eV": {"rev-vdW-DF2": -0.44, "r²SCAN+rVV10": -0.38, "optB88-vdW": -0.42, "RPBE": -0.38, "range": "0.06 eV, 15% of their mean size (0.06 eV without RPBE)", "signs": "agree"}, "mean_of_all_copies_eV": {"rev-vdW-DF2": 0.17, "r²SCAN+rVV10": 0.2, "optB88-vdW": 0.16, "RPBE": 0.17}, "in_rev-vdW-DF2": {"copies_by_their_bonds": {"Co to 3 Co": 14}, "bonds_to_the_slab_Å": {"Co–Co": "2.36 to 2.43"}, "to_the_nearest_other_copy_Å": "2.43 to 2.47", "contacts_of_bonding_length_between_copies": {"Co–Co": 37}, "mean_bader_charge_e": -0.02, "work_function_eV": 5.0, "moment_of_the_cell_μB": {"clean": 106.89, "with_it": 128.7}, "largest_move_of_a_slab_atom_Å": 0.08, "the_last_copy's_wavenumbers_cm-1": "183 192 197", "structure_Å": "Co 3.72 3.56 1.99; Co 1.25 3.58 1.97; Co -3.72 7.86 1.96; Co 4.95 5.72 1.97; Co -1.24 7.94 1.95; Co 6.18 3.58 1.97; Co 2.47 1.44 1.98; Co 7.43 1.42 1.97; Co -1.24 3.51 1.95; Co 0.00 1.42 1.97; Co 1.24 7.86 1.96; Co 2.48 5.72 1.96; Co 4.96 1.44 1.98; Co 3.71 7.88 1.96"}}, {"copies": 16, "per_nm²": 18.8, "each_further_copy_eV": {"rev-vdW-DF2": -1.06, "r²SCAN+rVV10": -1.06, "optB88-vdW": -0.99, "RPBE": -0.99, "range": "0.07 eV, 7% of their mean size (0.07 eV without RPBE)", "signs": "agree"}, "mean_of_all_copies_eV": {"rev-vdW-DF2": 0.02, "r²SCAN+rVV10": 0.05, "optB88-vdW": 0.02, "RPBE": 0.02}, "in_rev-vdW-DF2": {"copies_by_their_bonds": {"Co to 3 Co": 16}, "bonds_to_the_slab_Å": {"Co–Co": "2.42"}, "to_the_nearest_other_copy_Å": "2.48", "contacts_of_bonding_length_between_copies": {"Co–Co": 48}, "mean_bader_charge_e": -0.02, "work_function_eV": 5.21, "moment_of_the_cell_μB": {"clean": 106.89, "with_it": 131.22}, "largest_move_of_a_slab_atom_Å": 0.04, "the_last_copy's_wavenumbers_cm-1": "182 191 193", "structure_Å": "Co 0.00 5.72 1.99; Co 1.24 7.87 1.99; Co 1.24 3.58 1.99; Co 7.43 1.43 1.99; Co 2.48 5.72 1.99; Co 2.48 1.43 1.99; Co -1.24 3.58 1.99; Co 3.72 7.87 1.99; Co 3.72 3.58 1.99; Co -1.24 7.87 1.99; Co 0.00 1.43 1.99; Co 4.96 5.72 1.99; Co 4.96 1.43 1.99; Co -3.72 7.87 1.99; Co 6.20 3.58 1.99; Co -2.48 5.72 1.99"}}], "denser_layers": "With 17 copies DFT's relaxations left no such layer: a copy rose out of contact with the slab (1 start). So the last row is where the search ended, and a real layer may saturate before or after it.", "unevenness": "In rev-vdW-DF2 these counts lie above patches of a thinner and a denser layer: 4 (2.88 eV a cell), 6 (3.51 eV a cell), 8 (3.59 eV a cell), 10 (3.82 eV a cell), 12 (3.08 eV a cell), 14 (2.16 eV a cell). Either the copies gather into islands, or the cell or the search missed a lower arrangement.", "whether_the_methods_agree_on_further_copies": {"margin_eV": 0.05, "on_each_member's_sign": {"agree": 8, "disagree": 0}, "on_each_pair's_order": {"agree": 26, "disagree": 0, "too_close_to_tell": 2}}, "doubts": ["Some of these results are doubtful; see the notes after them."], "notes_on_the_results": {"doubts": ["The layer of 8 changes the cell's moment by +12.9 μB in rev-vdW-DF2, but by +15.3 in r²SCAN+rVV10, so their magnetic states may differ.", "The layer of 10 changes the cell's moment by +16.2 μB in rev-vdW-DF2, but by +18.9 in r²SCAN+rVV10, so their magnetic states may differ.", "The layer of 12 changes the cell's moment by +19.0 μB in rev-vdW-DF2, but by +22.3 in r²SCAN+rVV10, so their magnetic states may differ.", "The layer of 14 changes the cell's moment by +21.8 μB in rev-vdW-DF2, but by +25.5 in r²SCAN+rVV10, so their magnetic states may differ.", "The layer of 16 changes the cell's moment by +24.3 μB in rev-vdW-DF2, but by +28.2 in r²SCAN+rVV10, so their magnetic states may differ."]}, "run_times": ["a search for a fragment's layers with the learned potential PET-MAD (84 atoms): 1,351 s on 16 vCPUs (AMD EPYC).", "anneals by molecular dynamics, and relaxations with a learned potential, and not DFT, 9 runs (65 to 81 atoms): 92 to 203 s each on one shared H100.", "relaxations with a learned potential, and not DFT, 9 runs (65 to 81 atoms): 1 to 2 s each on one shared H100.", "rev-vdW-DF2 relaxation of a slab in our DFT code, 32 runs (64 to 81 atoms): 82 to 435 s each on 16 vCPUs (AMD EPYC, Intel Xeon).", "rev-vdW-DF2 single point on a slab in our DFT code, with a search for lower electronic states, 10 runs (64 to 80 atoms): 138 to 503 s each on 16 vCPUs (AMD EPYC, Intel Xeon).", "r²SCAN+rVV10 single point on a slab in our DFT code, with a search for lower electronic states, 9 runs (64 to 80 atoms): 241 to 1,373 s each on 16 vCPUs (AMD EPYC, Intel Xeon).", "optB88-vdW single point on a slab in our DFT code, with a search for lower electronic states, 9 runs (64 to 80 atoms): 157 to 740 s each on 16 vCPUs (AMD EPYC, Intel Xeon).", "RPBE single point on a slab in our DFT code, with a search for lower electronic states, 9 runs (64 to 80 atoms): 124 to 394 s each on 16 vCPUs (AMD EPYC, Intel Xeon).", "rev-vdW-DF2 force constants of an adsorbate by finite differences in our DFT code, 8 runs (65 to 80 atoms): 144 to 344 s each on 16 vCPUs (AMD EPYC, Intel Xeon)."]}